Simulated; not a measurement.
{"series": "Core levels of the products of the adsorption of the halogens on bare monoclinic HfO₂(-111)", "what_changes": "the halogen", "about": "These values are gathered from the members' own records, and the series may have further members that aren't given here. A pair of members is compared in the methods that have both. The methods disagree on it if two put it in opposite orders, each by more than any stated margin, and it's otherwise too close to tell if one is within that margin. Signs are counted likewise. A percentage is null where the mean size is within the margin. Agreement between methods doesn't show that they're right.", "quantities": [{"quantity": "shift of the named atom's line from the free molecule's, in eV", "methods_and_checks": ["Plane-wave PAW DFT in VASP 6.6.1, as the difference of total energies with and without a core hole, corrected on a surface for the hole's periodic images. Each functional takes the same structure, which r²SCAN+rVV10 in our DFT code relaxed, mostly from a learned potential's proposal. Each element's binding energies are tied to one measured line, so the functionals' agreement on their size shows little, and it's their changes between members that test them. The runs have a frozen core, and on our test molecules r²SCAN's 2p shifts of Al, Si, P and S were on average 6 to 7% larger than all-electron PySCF's, by up to 0.6 eV, and some metals' were off by as large a share or more. A small shift whose initial- and final-state parts nearly cancel can be off by a larger one. A member with unlike atoms of an element gives the sort that its note names. Unless the quantity names an element, that atom can be of another element from one member to the next, as the one that binds comes first. Outside metals each face has its own zero, its vacuum level, so a change of binding energy between faces includes that of their potentials, and spectra wouldn't show it as it stands. Members can differ in their site and coverage, and their own records have the known errors."], "members": [{"member": "F2", "note": "1s of F, bonded to 3 Hf of the surface; counted from free F2's F bonded to F; its sort is unchecked against measurements", "r²SCAN": -7.45, "HSE06": -7.54, "PBEsol": -7.51}, {"member": "Cl2", "note": "2p3/2 of Cl, bonded to 2 Hf of the surface; counted from free Cl2's Cl bonded to Cl; its sort is unchecked against measurements", "r²SCAN": -4.47, "HSE06": -4.45, "PBEsol": -4.4}, {"member": "Br2", "note": "3d5/2 of Br, bonded to 2 Hf of the surface; counted from free Br2's Br bonded to Br; its sort is unchecked against measurements", "r²SCAN": -3.77, "HSE06": -3.73, "PBEsol": -3.69}], "agreement": {"margin": 0.1, "all methods": {"on_each_member's_sign": {"agree": 3, "disagree": 0}, "on_each_pair's_order": {"agree": 3, "disagree": 0}}, "HSE06 against r²SCAN": {"on_each_member's_sign": {"agree": 3, "disagree": 0}, "on_each_pair's_order": {"agree": 3, "disagree": 0}, "mean_difference": -0.01, "mean_absolute_difference_as_percent_of_the_mean_size": 1.0, "mean_absolute_difference_in_changes_between_members_as_percent_of_their_mean_size": 3.5}, "PBEsol against r²SCAN": {"on_each_member's_sign": {"agree": 3, "disagree": 0}, "on_each_pair's_order": {"agree": 3, "disagree": 0}, "mean_difference": 0.03, "mean_absolute_difference_as_percent_of_the_mean_size": 1.3, "mean_absolute_difference_in_changes_between_members_as_percent_of_their_mean_size": 3.8}}}, {"quantity": "shift from the substrate's own line, of a surface atom that the species has changed, in eV", "methods_and_checks": ["Plane-wave PAW DFT in VASP 6.6.1, as the difference of total energies with and without a core hole, corrected on a surface for the hole's periodic images. Each functional takes the same structure, which r²SCAN+rVV10 in our DFT code relaxed, mostly from a learned potential's proposal. Each element's binding energies are tied to one measured line, so the functionals' agreement on their size shows little, and it's their changes between members that test them. The runs have a frozen core, and on our test molecules r²SCAN's 2p shifts of Al, Si, P and S were on average 6 to 7% larger than all-electron PySCF's, by up to 0.6 eV, and some metals' were off by as large a share or more. A small shift whose initial- and final-state parts nearly cancel can be off by a larger one. A member with unlike atoms of an element gives the sort that its note names. Unless the quantity names an element, that atom can be of another element from one member to the next, as the one that binds comes first. Outside metals each face has its own zero, its vacuum level, so a change of binding energy between faces includes that of their potentials, and spectra wouldn't show it as it stands. Members can differ in their site and coverage, and their own records have the known errors."], "members": [{"member": "F2", "note": "4f7/2 of surface Hf bonded to 6 O, and to F of the species; its sort is unchecked against measurements", "r²SCAN": -0.01, "HSE06": 0.0, "PBEsol": 0.01}, {"member": "Cl2", "note": "4f7/2 of surface Hf bonded to 6 O, and to Cl of the species; its sort is unchecked against measurements", "r²SCAN": 0.15, "HSE06": 0.15, "PBEsol": 0.14}, {"member": "Br2", "note": "4f7/2 of surface Hf bonded to 6 O, and to Br of the species; its sort is unchecked against measurements", "r²SCAN": 0.1, "HSE06": 0.11, "PBEsol": 0.09}], "agreement": {"margin": 0.1, "all methods": {"on_each_member's_sign": {"agree": 1, "disagree": 0, "too_close_to_tell": 2}, "on_each_pair's_order": {"agree": 1, "disagree": 0, "too_close_to_tell": 2}}, "HSE06 against r²SCAN": {"on_each_member's_sign": {"agree": 1, "disagree": 0, "too_close_to_tell": 2}, "on_each_pair's_order": {"agree": 2, "disagree": 0, "too_close_to_tell": 1}, "mean_difference": 0.00667, "mean_absolute_difference_as_percent_of_the_mean_size": null, "mean_absolute_difference_in_changes_between_members_as_percent_of_their_mean_size": 6.2}, "PBEsol against r²SCAN": {"on_each_member's_sign": {"agree": 1, "disagree": 0, "too_close_to_tell": 2}, "on_each_pair's_order": {"agree": 1, "disagree": 0, "too_close_to_tell": 2}, "mean_difference": 0.0, "mean_absolute_difference_as_percent_of_the_mean_size": null, "mean_absolute_difference_in_changes_between_members_as_percent_of_their_mean_size": 18.8}}}]}